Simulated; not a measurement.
{"formula": "Pb2ZrTiO6", "space_group": "R3m", "property": "point defect", "of": {"defect": "interstitial Cr"}, "method": {"name": "r²SCAN supercell at one k-point, searched from several starting structures in PBEsol, corrected for its size, and set against HSE06's band edges, with the energies of the states that are stable or nearly so from a larger supercell of 130 atoms", "program": "VASP 6.6.1, with our DFT code for the band edges and the permittivity, and pydefect 0.10.1 for the correction", "known_error": "Twenty-nine levels of Ti to Cu, nearly all in tetrahedral semiconductors, were 0.2 eV from measured ones on average, but both in gaps of over 3.5 eV were 0.8 too high; formation energies were 0.5 eV off for Schottky and Frenkel pairs, nearly all in halides, and a like calculation of neutral oxygen vacancies was 0.8 eV off; those tests had no larger supercell."}, "notes": ["Charges from +6 to +2 were calculated, in a supercell of 60 atoms whose images lie 10.0 Å apart. There, at one mean-value k-point, away from Γ, VASP relaxed 54 defect structures with PBEsol, and then, with r²SCAN, the best at each charge that the defect held. A relaxation stops, often at its first step in the second functional, once it is predicted to gain under 4 meV more in the first or 8 meV in the second, and that gain is counted. One that runs out of steps may have up to 50 meV left. The size correction (after Kumagai and Oba) uses a static permittivity of 30 to 171 by axis.", "The remaining notes are on the crystal's structure and ground state.", "In a wide-gap oxide of Ti, V, Nb, Ta, Mo or W, the gap in r²SCAN is typically 0 to 15% below the measured edge of absorption, by our tests."], "caution": "Some of these results are doubtful; see the notes after them.", "values": {"host_band_gap_eV": 3.88, "stable_charges": [6, 5, 4, 3, 2, 1], "further_charges_may_be_stable": true, "transition_levels": [{"charges": "+6/+5", "above_valence_band_eV": 0.29, "below_conduction_band_eV": 3.6}, {"charges": "+5/+4", "above_valence_band_eV": 0.5, "below_conduction_band_eV": 3.39}, {"charges": "+4/+3", "above_valence_band_eV": 0.99, "below_conduction_band_eV": 2.9}, {"charges": "+3/+2", "above_valence_band_eV": 1.93, "below_conduction_band_eV": 1.96}, {"charges": "+2/+1", "above_valence_band_eV": null, "below_conduction_band_eV": null}], "formation_energy_with_fermi_level_at_valence_band_top_eV": {"+6": -5.51, "+5": -5.22, "+4": -4.73, "+3": -3.74, "+2": -1.81, "+1": null}, "formation_energy_with_fermi_level_in_mid_gap_eV": 2.07, "growth_for_these_energies": {"favours_the_defect": "most", "chemical_potentials_from_elements_at_0_K_eV": {"Cr": -2.35}, "in_equilibrium_with": ["the phases into which the crystal would decompose, in its place", "elemental Pb", "solid PbO from the Materials Project", "solid Cr₂O₃ from the Materials Project"]}, "unpaired_electrons": {"+6": 0, "+5": 1, "+4": 2, "+3": 3, "+2": 4}, "capture_of_a_carrier": {"charge_before": 3, "captures": "electron", "zero_phonon_line_eV": 1.96, "relaxation_energy_eV": 0.6, "mean_phonon_energy_meV": 54, "huang_rhys_factor": null, "classical_barrier_to_nonradiative_capture_eV": 0.78, "emission_peak_if_radiative_eV": 1.36, "emission_width_at_300_K_eV": 0.48}}, "structure": {"cell": {"a": 5.735, "c": 14.245}, "sites": [["Pb", "3a", 0, 0, 0], ["Pb", "3a", 0, 0, 0.4975], ["Zr", "3a", 0, 0, 0.7296], ["Ti", "3a", 0, 0, 0.2297], ["O", "9b", 0.1667, 0.8333, 0.2936], ["O", "9b", 0.1768, 0.8232, 0.7987]], "relaxed_in": "r²SCAN", "starting_structure": "a calculated one from the Materials Project"}, "ground_state": {"method": "r²SCAN", "program": "our DFT code", "energy_above_hull_meV_per_atom": 31, "magnetic_order": "none"}, "notes_on_the_results": {"notes": ["Aligned by the mean electrostatic potential, HSE06's valence-band top lies 0.43 eV below r²SCAN's, and its conduction-band bottom 0.46 eV above r²SCAN's, whose gap is 2.99 eV with the supercell's settings. These values leave out spin–orbit coupling, which narrows the ground state's gap by 0.04 eV. Unless it is said below, a deep level stays put while those edges move, so its depth changes by that edge's shift.", "With r²SCAN, VASP also relaxed the states that are stable or nearly so in a larger supercell, of 130 atoms whose images lie 12.8 Å apart, and corrected them likewise. That changed their energies by +0.01 eV at +6, +0.06 eV at +5, +0.14 eV at +4, +0.17 eV at +3 and +0.17 eV at +2. The results include those changes, while the structures, the relaxation that follows a capture and any other state's energy are the first cell's. Counting from the valence-band top, the first cell alone gave (+6/+5) at 0.24 eV; (+5/+4) at 0.42 eV; (+4/+3) at 0.96 eV; (+3/+2) at 1.92 eV; (+2/+1) not settled; (+1/0) not settled. A still larger cell might move the formation energy by up to as much again, either way.", "The level (+2/+1) isn't given: a further electron may well be held like the one before it, but this method can't show how deeply. It isn't known whether the defect can turn negative.", "At a charge of +4, with two unpaired electrons and 90% of the atoms' spin on one Cr, it has 4 O at 1.83 to 1.87 Å, and one Pb atom has moved 0.7 Å away from it. At a charge of +3, with three unpaired electrons and 90% of the atoms' spin on one Cr, it has 4 O at 1.94 Å, and one Pb atom has moved 0.7 Å away from it. At a charge of +5, with one unpaired electron and 71% of the atoms' spin on one Cr, it has 4 O at 1.72 to 1.87 Å, and one Pb atom has moved 0.7 Å away from it. At a charge of +2, with four unpaired electrons and 88% of the atoms' spin on one Cr, it has 4 O at 1.97 Å, and one Pb atom has moved 0.9 Å away from it. At a charge of +6, it has 4 O at 1.73 to 1.77 Å.", "These energies put the crystal 31 meV per atom above its competing phases of other formulas, so it is taken as level with them, which narrows the chemical potentials' range or fixes them. From its element at 0 K, whatever else that would form, it costs 2.35 eV less.", "At a charge of +3 the defect can capture an electron from the conduction-band bottom, which frees 1.96 eV. The atoms then move, by 5.5 amu^½ Å in mass-weighted distance, and give 0.60 eV to phonons, so the emission peaks at 1.36 eV. Of that relaxation, 0.29 eV is the correction for the cell's size, mostly for the ions' polarisation beyond it. The motion and its forces are only those within the cell. By the forces that set off that motion, the phonons' mean energy is 54 meV, and so the Huang–Rhys factor is 11. That makes the band 0.42 eV wide at half its height in the cold, and 0.48 eV at 300 K. The two states' parabolas cross 0.78 eV up, which is the classical barrier to capture without light. Any error in HSE06's gap passes into these energies. Stiff modes rule the phonons' mean energy, and far softer ones the atoms' motion, so that Huang–Rhys factor can't be trusted. This isn't the light of a transition within Cr's own d or f shells, which wasn't calculated. The electron is taken from its band's edge, though by this method it first traps itself in this crystal, by 0.39 eV, which would lower the zero-phonon line by as much. In our tests in GaN, this method's emission peaks were 0.15 to 0.9 eV too low.", "At a charge of +6 at least one starting structure didn't settle, or rearranged the whole cell, and is left out. Where Cr has a partly filled d or f shell, its levels are less sure, since r²SCAN misplaces such a shell. That near the valence-band top, and at so high a charge, (+6/+5) may not lie in the gap at all, given the error of the correction for the cell's size. At a charge of +6 the correction for the cell's size is 2.0 eV. It takes the charge as a point, and hasn't been tested here at so high a charge, so what rests on that state is less sure than usual.", "Whether a charge more negative than +1 is stable isn't known, since that turns on an energy that this method can't give.", "These numbers aren't settled, and are only for information. With the Fermi level at the valence-band top, the formation energy came out at 2.05 eV or less at a charge of +1 and 5.93 eV or less at 0. A bound isn't a run's energy, but that of the next charge with a weakly bound carrier added.", "O₂ is taken as no richer than at 1000 K and 1 bar, and all else is at 0 K. With the Fermi level less than 1.25 eV above the valence-band top its energy is below zero, so it would form until it had pushed the Fermi level back.", "The size correction reaches 2.0 eV in the first supercell, so the energy at a charge of +6 and +5 is less sure. The level (+6/+5) lies inside r²SCAN's own valence band, and would leave the gap if it moved with that edge to HSE06's. The charge +5 is stable by only 0.10 eV, which is within this method's error, so it may not be stable at all. Only its likeliest places were calculated, so a lower one may have been missed. Only the nearest neighbours are listed, so longer bonds may be left out. In such a compound of Pb and Ti, HSE06's gap may be too wide as well as too narrow, and the levels' depths err with it. The edges' error also passes into the formation energies of charged states, and of those with a shallow or localised carrier.", "This defect has no settled list of stable charges in HSE06 or DD-RSH-CAM, so the functionals aren't compared on those, or on whether it has donor or acceptor levels. Of the levels that can be compared, (+5/+4) differs most: r²SCAN and HSE06 put it 13% and 2% of the way up their gaps, and differ by 11% of the gap. Levels that aren't settled in r²SCAN, HSE06 or DD-RSH-CAM are left out of this comparison, and the functionals may differ more on those. These results aren't independent: each hybrid starts from r²SCAN's structures and spins and tries no other charge, and r²SCAN takes HSE06's band edges.", "Across a series of dopants between the atoms in this crystal, r²SCAN, HSE06 and DD-RSH-CAM only partly agree on the trend of the levels that all three give as values. Among 6 dopants, 13 pairs of those levels have the same charges and lie at least 5% of the gap apart in some functional, and all three put 9 of these pairs in the same order. That leaves out any level that one of them doesn't settle, on which they may agree less. On whether a dopant can turn positive, negative, both or neither anywhere in the gap, they agree for 5 of the 5 whose stable charges all three give.", "The remaining notes are on the crystal's structure and ground state.", "Another structure of this formula, one from the Materials Project in space group P4mm, lies 10 meV per atom below the crystal."]}, "run_times": {"this_property": ["Our DFT code, r²SCAN single point (10 atoms, 4×4×4 k-mesh): 6 s on 4 vCPUs (AMD EPYC).", "Our DFT code, HSE06 single point with band energies (10 atoms, 50 k-points, bands at 3 k-points): 34 s on 16 vCPUs (AMD EPYC).", "Our DFT code, r²SCAN single point with band energies (10 atoms, 5×5×5 k-mesh, bands at 4 k-points): 7 s on 4 vCPUs (AMD EPYC).", "Our DFT code, r²SCAN DFPT Γ-point phonons, permittivity and Born charges with their ground state (10 atoms, 4×4×4 k-mesh, further k-points of its own for the field's response): 17 s on 16 vCPUs (AMD EPYC).", "Our DFT code, r²SCAN DFPT Γ-point phonons with their ground state (10 atoms, 320 k-points): 36 s on 16 vCPUs (AMD EPYC).", "pydefect, finite-size charge corrections, 66 runs: 1 to 5 s each on 4 vCPUs (AMD EPYC), summing to 2.8 min.", "Its runs, timed or not, include those on the perfect crystal, and any on an element, but not those behind its hull of competing phases."]}}